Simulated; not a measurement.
{"formula": "La2Rh3Ge5", "space_group": "Ibam", "property": "magnetic ground state among collinear orders", "method": {"name": "r²SCAN", "program": "dft", "known_error": "On metals with no moment on V to Ni or in an f shell in our tests, it told rightly whether a magnet has a net moment or is an antiferromagnet in 4 of 7, gave moments to 7 of 18 that have no magnetic order, and made weak magnets' moments several times too large. Its competing phases and elements may have used any of our builds. Put on one zero, their energies agreed within 0.13 meV per atom in nine of ten, but about one magnetic run in fifty ended in another state."}, "notes": ["The moments are spins alone, and a site's is that within a sphere whose radius is about 0.4 of its atom's shortest bond.", "A label such as Rh1 counts that element's sites, in the structure's order."], "caution": "Some of these results are doubtful; see the notes after them.", "structure": {"cell": {"a": 10.168, "b": 12.175, "c": 6.093}, "sites": [["La", "8j", 0.232, 0.3679, 0], ["Rh", "4a", 0, 0, 0.25], ["Rh", "8j", 0.1084, 0.6397, 0], ["Ge", "4b", 0.5, 0, 0.25], ["Ge", "8g", 0, 0.2259, 0.25], ["Ge", "8j", 0.1553, 0.1012, 0]], "relaxed_in": "r²SCAN", "starting_structure": "a calculated one from the Open Quantum Materials Database"}, "values": {"magnetic_order": "antiferromagnetic", "kind_of_order_is_decided_in_this_method": false, "net_moment_μB_per_formula_unit": 0.0, "site_moments_μB": {"Rh1": [0.18, -0.18]}, "list_of_orders": [{"order": "the ground state's order (spins opposed in half of the Rh1–Rh1 pairs at 7.93 Å)", "energy_meV_per_magnetic_atom": -2.0}, {"order": "parallel spins", "energy_meV_per_magnetic_atom": 0}, {"order": "spins opposed in all of the Rh1–Rh1 pairs at 7.93 Å", "energy_meV_per_magnetic_atom": 0.1}, {"order": "no moments", "energy_meV_per_magnetic_atom": 2.2}]}, "ground_state": {"method": "r²SCAN", "program": "dft", "energy_above_hull_meV_per_atom": 0}, "notes_on_the_results": {"notes": ["By their coarse meshes of k-points, the list's energies can be several meV off.", "The crystal's relaxation began in space group C2/c with 20 atoms in the primitive cell, and ended within 0.03 Å of the higher symmetry of space group Ibam.", "The magnetic order is undecided, since the lowest states are too close to rank with confidence. The values are for one of them. Spins are parallel out to 6.09 Å, and opposed in half of the Rh1–Rh1 pairs at 7.93 Å and in half at 8.50 Å. The spins form alternating (110) layers, 7.8 Å apart. DFT often gives a metal weak moments that the real one lacks, so this one's may not be real.", "This is the lowest state found from eight collinear starts. The list's distances and energies, per magnetic atom, are from rougher runs with fewer k-points, on the structure relaxed from parallel spins. With the two compared states relaxed and with the full k-points, this state lies 2.6 meV per magnetic atom below parallel spins. The atoms that count as magnetic here are 1/3 of the Rh."]}}